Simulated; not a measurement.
{"formula": "Mg2CuAuSb2", "space_group": "Pm", "property": "band gap", "method": {"name": "HSE06, without phonons or spin–orbit coupling, but for the values that name the coupling", "program": "dft", "known_error": "In our tests HSE06 closed several narrow gaps, of up to 0.3 eV, and an optical one of 0.75 eV. A zero can also be false where the real crystal has a lower symmetry."}, "values": {"band_gap_eV": 0.0, "band_gap_with_spin_orbit_eV": 0.0}, "structure": {"cell": {"a": 7.764, "b": 4.484, "c": 14.864, "beta": 100.05}, "sites": [["Mg", "1a", 0, 0, 0], ["Mg", "1a", 0.2475, 0, 0.7532], ["Mg", "1a", 0.4956, 0, 0.5017], ["Mg", "1a", 0.7477, 0, 0.2458], ["Mg", "1b", 0.2439, 0.5, 0.2452], ["Mg", "1b", 0.4964, 0.5, 0], ["Mg", "1b", 0.7484, 0.5, 0.7521], ["Mg", "1b", 0.9958, 0.5, 0.5009], ["Cu", "1a", 0.1828, 0, 0.5644], ["Cu", "1a", 0.6859, 0, 0.0601], ["Cu", "1a", 0.9359, 0, 0.8146], ["Cu", "1b", 0.1826, 0.5, 0.059], ["Au", "1a", 0.4319, 0, 0.3091], ["Au", "1b", 0.4333, 0.5, 0.8136], ["Au", "1b", 0.6847, 0.5, 0.5649], ["Au", "1b", 0.9357, 0.5, 0.3105], ["Sb", "1a", 0.1246, 0, 0.3831], ["Sb", "1a", 0.3698, 0, 0.1155], ["Sb", "1a", 0.6369, 0, 0.879], ["Sb", "1a", 0.8873, 0, 0.6328], ["Sb", "1b", 0.1091, 0.5, 0.877], ["Sb", "1b", 0.3565, 0.5, 0.6215], ["Sb", "1b", 0.6217, 0.5, 0.3743], ["Sb", "1b", 0.8698, 0.5, 0.117]], "relaxed_in": "r²SCAN", "starting_structure": "a calculated one from the Open Quantum Materials Database"}, "ground_state": {"method": "r²SCAN", "program": "dft", "energy_above_hull_meV_per_atom": 4, "band_gap_eV": 0.0, "band_gap_with_spin_orbit_eV": 0.0, "magnetic_order": "none"}, "notes_on_the_results": {"notes": ["When HSE06 is made self-consistent with spin–orbit coupling, there is still no gap."]}, "run_times": {"this_property": ["HSE06 single point with band energies (24 atoms, 32 k-points, bands at 6 k-points): 2.0 min on 32 vCPUs (Intel Xeon).", "r²SCAN+SOC single point with band energies (24 atoms, 60 k-points, with a search for the band edges over many further k-points): 73 s on 16 vCPUs (AMD EPYC).", "HSE06+SOC single point with band energies (24 atoms, 32 k-points, bands at 4 k-points): 28 min on 16 vCPUs (Intel Xeon).", "Together these used 8.9 vCPU-hours."]}}